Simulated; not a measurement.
{"formula": "YAu7Zn5", "space_group": "Imm2", "property": "Bader charges", "method": {"name": "r²SCAN, with Bader's analysis of the density", "program": "our DFT code", "known_error": "In our tests on over 100 crystals, our DFT code's and VASP's mean charges of an element differed by 0.01 e in the median, and by about 0.3 e at most, in perchlorates, where our DFT code's match a calculation with all the electrons."}, "notes": ["Sites are numbered by element in the order of the structure's list, and are given only where an element's atoms differ by 0.05 e or more.", "A Bader charge is not an oxidation state: in a salt it's usually smaller, and in an alloy it also counts how the atoms share the space.", "Our own script averages the atoms' charges, and gives any maximum of the density on a bond between two like atoms of a non-metal or metalloid to those atoms.", "Electrons between the atoms, as in an electride, count as an atom's unless the density has a maximum there.", "The values leave out spin–orbit coupling."], "values": {"mean_charges_e": {"Y": 1.89, "Au": -0.6, "Zn": 0.46}, "charges_of_unlike_sites_e": {"Au1": -0.72, "Au2": -0.43, "Au3": -0.54, "Au4": -0.7, "Au5": -0.55}, "mean_basin_volumes_Å3": {"Y": 14.9, "Au": 21.0, "Zn": 11.8}}, "structure": {"cell": {"a": 5.228, "b": 9.299, "c": 9.084}, "sites": [["Y", "2a", 0, 0, 0], ["Au", "2a", 0, 0, 0.3319], ["Au", "2a", 0, 0, 0.6593], ["Au", "2b", 0, 0.5, 0.2821], ["Au", "4d", 0, 0.3088, 0.5217], ["Au", "4d", 0, 0.3387, 0.0045], ["Zn", "2b", 0, 0.5, 0.7445], ["Zn", "8e", 0.2483, 0.2505, 0.2641]], "relaxed_in": "r²SCAN", "starting_structure": "a calculated one from the Alexandria database"}, "ground_state": {"method": "r²SCAN", "program": "our DFT code", "energy_above_hull_meV_per_atom": 15, "magnetic_order": "none"}, "run_times": {"this_property": ["Our DFT code, r²SCAN single point with Bader charges (13 atoms, 384 k-points): 20 s on 16 vCPUs (AMD EPYC)."]}}